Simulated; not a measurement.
{"formula": "Ba2Zn3Al", "space_group": "Fmmm", "property": "orbital make-up of the electronic states", "method": {"name": "r²SCAN, with Löwdin's projections of the states", "program": "our DFT code", "known_error": "In our tests on 61 crystals, our DFT code and VASP agreed within 0.05 eV on a centre and 1 point on a share nine times in ten, but another choice of orbitals often changes a share by 10 to 60% of itself, and typically moves a centre by 0.1 eV, or by 0.3 for an early metal's d and 0.7 for a metal's p."}, "notes": ["Our DFT code projects the states on free atoms' orbitals, made orthogonal by Löwdin's method, and our own script averages over energy, so counts and shares are approximate.", "A shell's centre is the mean energy of the middle 80% of its filled states, over all its element's atoms, and its marks are the means around their 10% and 90% points. Its count includes its share of the bonds, so a formally empty shell has one too.", "In our tests against measurement (in arXiv:1505.05245 and arXiv:2007.11150), r²SCAN put the d states of Zn and Cd 1.6 to 3.2 eV too high.", "Energies are from the Fermi level, and states are counted down to −17 eV. A shell may have gaps between its marks, so its centre is a mean and needn't be a level. Weight in a distant band can pull a mark far out, and the centre too.", "Densities of states are of both spins, and are converged to about 5%, except beside narrow peaks and in dips. Those at the Fermi level are averaged over about 0.1 eV, so beside a steep edge they take in its tail.", "The rest of the states lies in shells that aren't named, such as most elements' outer s, or in no orbital, as between the atoms. Most metals' empty p shells aren't projected on, so their neighbours' counts and shares take in part of that weight.", "The empty d shell of Ba is projected on for the shares, and not for the counts.", "The d shell of Ba is wide enough to take in part of the neighbours' states, so its weight at the Fermi level can be too high.", "These states are calculated without spin–orbit coupling, which would split Ba 5p."], "caution": "The crystal's structure or ground state is in some doubt; see the notes after the results.", "structure": {"cell": {"a": 10.103, "b": 8.988, "c": 15.543}, "sites": [["Ba", "8f", 0.25, 0.25, 0.25], ["Ba", "8g", 0.2349, 0, 0], ["Zn", "8i", 0, 0, 0.1688], ["Zn", "16m", 0, 0.2536, 0.0829], ["Al", "8i", 0, 0, 0.3357]], "relaxed_in": "r²SCAN", "starting_structure": "a guess, made by putting other elements into a known structure and scaling its cell"}, "values": {"filled_shells": {"Ba 5p": {"electrons_per_atom": 6.0, "centre_eV": -13.9, "lower_mark_eV": -14.1, "upper_mark_eV": -13.8}, "Zn 3d": {"electrons_per_atom": 10.0, "centre_eV": -7.32, "lower_mark_eV": -7.6, "upper_mark_eV": -7.0}, "Al 3p": {"electrons_per_atom": 3.5, "centre_eV": -1.43, "lower_mark_eV": -5.1, "upper_mark_eV": -0.2}}, "states_at_the_fermi_level_per_eV_per_atom": 0.82, "mean_states_per_eV_per_atom_in_ranges_from_the_fermi_level": {"−1.5 to 0 eV": 0.6, "−0.3 to 0 eV": 0.8, "0 to 0.3 eV": 0.86, "0 to 1.5 eV": 0.7}, "shares_at_the_fermi_level_percent": {"Ba 5d": 45, "Al 3p": 22, "Zn 3d": 1, "the rest": 32}, "states_at_the_fermi_level_per_eV_per_atom_of_its_element": {"Ba 5d": 1.12, "Zn 3d": 0.009, "Al 3p": 1.06}}, "ground_state": {"method": "r²SCAN", "program": "our DFT code", "energy_above_hull_meV_per_atom": 61, "magnetic_order": "none"}, "notes_on_the_results": {"notes": ["Within 1.5 eV of the Fermi level the density of states, per eV and atom and averaged over about 0.1 eV, is highest (1.06) at +0.45 eV. It stays above half of that from −1.03 to +1.13 eV. Within 1.5 eV of the Fermi level it is lowest (0.28) at the lower end of that range.", "The remaining notes are on the crystal's structure and ground state.", "The crystal's relaxation moved far from the starting structure.", "Another structure of this formula, one from Alexandria in space group Cm, lies 30 meV per atom below the crystal."]}, "run_times": {"this_property": ["Our DFT code, r²SCAN single point with density of states, 2 runs (12 atoms, 6×6×6 k-mesh, 11×11×11 k-mesh for the density of states): 37 to 68 s each on 16 vCPUs.", "Of these, the runs added for the analysis of the shells (methods run: r²SCAN) used 9.9 vCPU-minutes.", "Of these, the runs added for the analysis of the Fermi level (methods run: r²SCAN) used 18 vCPU-minutes.", "A calculation may also rest on runs that weren't added for it."]}}